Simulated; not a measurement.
{"formula": "Cs3FeSe3", "space_group": "Cmce", "property": "magnetic ordering temperature, exchange couplings and magnons", "method": {"name": "r²SCAN linear response, with a classical Monte Carlo", "program": "The DFT code and UppASD 6.0.2", "known_error": "On insulators it came within a fifth of the measured ordering temperature for 10 of 16 in our first test, but within a quarter for only 3 of 11 in a second, where it gave 0.5 to 5 times the measured one."}, "notes": ["The spins are turned slightly, with all the electrons free to relax, and the energy is mapped on E = −Σ J e·e over pairs of unit vectors, so a positive J favours parallel spins.", "The response is on a k-mesh of 18 points, with 572 empty bands and a smearing of 0.05 eV.", "The Curie–Weiss temperature is much rougher than an ordering temperature, and can have the wrong sign where couplings compete.", "A coupling's neighbours are the number of such pairs that an atom of its first site has, on average.", "With the same couplings, quantum spins S would have mean-field and Curie–Weiss temperatures (S + 1)/S times as large as these classical ones.", "For Cr, Mn, Fe and Ni, r²SCAN's couplings are about 1.1 to 1.7 times too strong (judging by Alaei et al., arXiv:2504.15764). Classical spins order too low, which partly hides that in the temperature.", "An element's sites are numbered as they come in the structure.", "The remaining notes are on the crystal's structure and ground state.", "Without a U, the gap in r²SCAN+rVV10 of a compound with moments on an open d shell can be several times too narrow.", "r²SCAN+rVV10 can choose the wrong magnetic order, or give one to a crystal that really has none."], "caution": "Some of these results are doubtful; see the notes after them.", "values": {"neel_temperature_K": null, "mean_field_temperature_K": null, "curie_weiss_temperature_K": -594, "model_keeps_the_order": true, "magnon_bandwidth_meV": null, "mean_spins_with_what_they_induce_μB": {"Fe": 4.7}, "chief_couplings": [{"pair": "Fe–Fe", "distance_Å": 3.04, "neighbours": 1, "spins": "opposed", "J_meV": -145.3}, {"pair": "Fe–Fe", "distance_Å": 7.45, "neighbours": 2, "spins": "parallel", "J_meV": -1.2}, {"pair": "Fe–Fe", "distance_Å": 7.87, "neighbours": 4, "spins": "opposed", "J_meV": -0.8}, {"pair": "Fe–Fe", "distance_Å": 7.87, "neighbours": 2, "spins": "parallel", "J_meV": 0.2}]}, "structure": {"cell": {"a": 19.933, "b": 7.446, "c": 13.877}, "sites": [["Cs", "8f", 0, 0.1212, 0.1942], ["Cs", "16g", 0.1765, 0.1405, 0.878], ["Fe", "8d", 0.4237, 0, 0], ["Se", "8f", 0, 0.2275, 0.444], ["Se", "16g", 0.1433, 0.1248, 0.6247]], "relaxed_in": "r²SCAN+rVV10", "starting_structure": "a calculated one from the Materials Project"}, "ground_state": {"method": "r²SCAN+rVV10", "program": "dft", "energy_above_hull_meV_per_atom": 0, "magnetic_order": "antiferromagnetic"}, "notes_on_the_results": {"notes": ["In this calculation it is an insulator. The moment on Se2 (0.13 μB) counts as induced, and not as a spin.", "All of one atom's couplings add up to: Fe +148 meV. In such a sum each counts as positive where it favours this order. The model fades them out between 7 and 14 Å, and each sum is of the faded ones, though the chief couplings are given whole. In the model, parallel spins lie 151 meV per spin above this order, with the structure held.", "This order isn't quite stable in the model, but cooling it in UppASD finds nothing that is lower by a thousandth of its energy.", "In a classical Monte Carlo (UppASD) it is disordered even at a twenty-fifth of the 571 K of mean field, so no ordering temperature or magnons are given. Its couplings of over a twentieth of the strongest join the spins only into small groups."]}, "run_times": {"this_property": ["r²SCAN single point (56 atoms, 8 k-points, spin-polarised, light settings): 39 s on 16 vCPUs (AMD EPYC).", "r²SCAN single point with exchange couplings (56 atoms, 18 k-points, spin-polarised): 26 min on 32 vCPUs (Intel Xeon).", "UppASD, classical Heisenberg Monte Carlo temperature scan with the model's ground state and spin waves (8 spins and 172 couplings per cell, supercells of some thousands of spins): 10 s on 16 vCPUs (Intel Xeon).", "Together these used 14 vCPU-hours."]}}